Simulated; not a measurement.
{"material": "amorphous As₂Te₃", "nominal_atomic_percent": {"As": 40.0, "Te": 60.0}, "how_its_cells_were_made": "A learned potential (a NEP) cooled 6 melts of about 100 atoms (starting temperature 1200 K) at 0.7 K/ps, under 0.3 GPa, and another, PET-MAD, annealed them. VASP, in r²SCAN+rVV10 without spin, then relaxed each glass's atoms and volume at 0 K. The melts were cooled under a load, which was chosen to bring six trial glasses near their measured densities. So fast a quench leaves more disorder than a real glass has, and the composition may really crystallise or unmix.", "cells": 6, "density": {"method": "The volume that VASP's r²SCAN+rVV10 gave after the learned potential's quench.", "known_error": "It was about 4% under the measured density in 32 chalcogenide glasses and films.", "g_per_cm3": 5.37}, "thermal_conductivity": {"method": "Calculated by the harmonic theory of Allen and Feldman, in r²SCAN+rVV10 without spin, by our plane-wave PAW DFT code. That relaxed each cell's atoms again at its volume, to 0.003 eV/Å, and found its force constants by perturbation theory, at 300 eV and Γ. They were interpolated to 4×4×4 wavevectors, with the long-ranged forces of the Born charges. Those forces are left out in cells 2 and 6, and the levels there are smeared by 0.05 eV. A mode's diffusivity sums its couplings to the others by the heat flux, and we gave that sum's delta function a Gaussian's standard deviation of 0.29 to 0.3 meV, which is four spacings of the lower half of the modes. The modes have Bose–Einstein statistics, and the structure is frozen at every temperature. Anharmonicity, the long free paths of sound waves, any electrons' heat and a film's interfaces are left out.", "known_error": "It usually reads low, and it failed its check on changes. For about 35 chalcogenide glasses and films at room temperature, it gave a median of about 0.75 of the measured value, and 0.6 to 1.15 for eight in ten. Most bulk selenides read about 0.7, as did Ge₂Sb₂Te₅, the best-measured film, while one laboratory's films and two Te-rich glasses mostly read high. It followed the changes among bulk Ge–Ga–Se glasses, but among like tellurides it did worse than assuming none. Other temperatures are unchecked, and many such glasses soften or crystallise below 600 K.", "numerical_tests": "In tests on about ten chalcogenide cells, another k-point moved the value at 300 K by up to 4%, and the recommended 500 eV by about 1% at most. Leaving out the Born charges' forces lowered it by 2 to 6%. VASP's force constants, with our own sum, gave 7% more in one cell. Twice the atoms moved GeSe₂'s by −1 ± 3%.", "cautions": ["Some of these results are doubtful; see the notes after them."], "at_300_k_w_per_m_k": 0.13, "its_standard_error_over_the_cells": 0.003, "by_cell_at_300_k_w_per_m_k": {"1": 0.134, "2": 0.14, "3": 0.122, "4": 0.118, "5": 0.136, "6": 0.128}, "thermal_diffusivity_at_300_k_mm2_per_s": 0.106, "by_temperature_w_per_m_k": {"100 K": 0.122, "150 K": 0.127, "200 K": 0.128, "250 K": 0.129, "300 K": 0.13, "400 K": 0.13, "500 K": 0.13, "600 K": 0.13}, "notes_on_the_results": {"cautions": ["In cells 2, 5 and 6, some interpolated modes away from Γ are imaginary, and are left out.", "Cell 6: Its response to a field was very uneven, or off by over 10% by the program's estimate, so it was run again without the field."]}}, "minimum_thermal_conductivity": {"method": "Cahill and Pohl's formula, for comparison, with the speeds of sound from Voigt's averages of VASP's r²SCAN+rVV10 elastic constants. For those a learned potential proposed how the ions follow a strain.", "known_error": "It reads high. For about 35 chalcogenides, the value at 300 K was a median 1.3 times the measured one, and 1.1 to 2.1 for eight in ten. Such cells' Young's moduli average about 14% under the measured ones, so the speeds are probably a little low.", "longitudinal_and_transverse_speeds_km_per_s": [2.23, 1.19], "at_300_k_w_per_m_k": 0.25, "at_high_temperature_w_per_m_k": 0.25}, "thermodynamics": {"method": "Our harmonic sums over the same r²SCAN+rVV10 modes of our DFT code, at constant volume.", "known_error": "They weren't checked against measurements. They leave out anharmonicity, expansion, the glass transition and the configurational entropy.", "heat_capacity_j_per_g_k": {"100 K": 0.184, "150 K": 0.208, "200 K": 0.218, "250 K": 0.224, "300 K": 0.227, "400 K": 0.23, "500 K": 0.231, "600 K": 0.232}, "vibrational_entropy_at_300_k_j_per_k_and_mole_of_atoms": 47.0, "zero_point_energy_mev_per_atom": 20.6}, "vibrations": {"method": "Our sums over the same harmonic r²SCAN+rVV10 modes and Allen–Feldman diffusivities of our DFT code, with the cells pooled. A participation ratio is 1 where all atoms share a mode's energy equally.", "known_error": "They weren't checked against measurements. In four cells of various glasses, VASP's wavenumbers agreed within about 5 cm⁻¹ (root mean square). So small a cell describes the lowest band poorly, and overstates a localised mode's participation ratio.", "columns": ["per cent of the modes", "their mean diffusivity in mm²/s", "per cent of the conductivity at 300 K", "their mean participation ratio at Γ", "per cent of the infrared intensity at Γ, by the Born charges of cells 1, 3, 4 and 5"], "by_wavenumber_per_cm": {"0 to 20": [3.6, 0.435, 15.1, 0.38, 1.3], "20 to 40": [12.1, 0.252, 29.5, 0.44, 5.3], "40 to 60": [14.3, 0.17, 23.4, 0.43, 9.4], "60 to 80": [14.1, 0.123, 16.7, 0.42, 12.0], "80 to 100": [10.4, 0.077, 7.6, 0.33, 12.5], "100 to 120": [5.9, 0.036, 2.0, 0.19, 10.2], "120 to 140": [3.7, 0.023, 0.8, 0.11, 11.6], "140 to 160": [4.8, 0.019, 0.8, 0.08, 10.9], "160 to 180": [7.7, 0.019, 1.3, 0.11, 10.1], "180 to 200": [9.4, 0.018, 1.6, 0.13, 7.4], "200 to 220": [7.3, 0.012, 0.8, 0.09, 6.1], "220 to 240": [4.7, 0.006, 0.2, 0.06, 2.4], "240 to 260": [1.8, 0.003, 0.0, 0.04, 0.9]}}, "dielectric_response": {"method": "Perturbation theory in r²SCAN+rVV10 by our DFT code, on one shifted k-point, with the ions' part from the harmonic modes at Γ. One soft mode can dominate that part in a cell, so these are medians over cells 1, 3, 4 and 5.", "known_error": "These weren't checked against measurements, and defect levels in a quenched cell's gap can inflate them. In 99 chalcogenide cells the electronic constant was a median 6% above that of a method in VASP, and the static one 9%. In cells 1, 3, 4 and 5, the program warned that the k-points may be too few for this response.", "electronic_dielectric_constant": 16.4, "static_dielectric_constant": 29.0, "mean_born_charges_e": {"As": 0.73, "Te": -0.48}}, "run_times": ["melt and quench on a learned NEP in LAMMPS, and an anneal on PET-MAD-S 1.6, 6 runs (100 atoms): 888 to 1,241 s each on 4 vCPUs (AMD EPYC, Intel Xeon).", "r²SCAN+rVV10 relaxation, perturbation theory with a field and Allen–Feldman sums in our DFT code, 5 runs (100 atoms): 2,718 to 3,216 s each on 16 vCPUs (AMD EPYC).", "r²SCAN+rVV10 relaxation, perturbation theory and Allen–Feldman sums in our DFT code, 2 runs (100 atoms): 3,269 to 3,571 s each on 16 vCPUs (AMD EPYC)."]}